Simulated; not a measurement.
{"formula": "SrIn4S7", "space_group": "Pmmn", "property": "band gap", "method": {"name": "HSE06, without phonons or spin–orbit coupling, but for the values that name the coupling", "program": "dft", "known_error": "In our tests on 150 semiconductors to which it gave 1 to 4 eV, HSE06 missed the measured gap by 0.3 eV on average, and was up to about 1 eV too narrow in ionic ones."}, "notes": ["HSE06's band edges were sought on its k-mesh, at points where the ground state's bands lie at or near their edges, and where its own levels pointed to a narrower gap. So a place that symmetry doesn't fix is usually taken from those bands, and is only rough.", "Coordinates of k are in the reciprocal axes of the conventional cell."], "structure": {"origin_choice": 2, "cell": {"a": 5.373, "b": 17.058, "c": 6.638}, "sites": [["Sr", "2a", 0.25, 0.25, 0.0813], ["In", "4e", 0.25, 0.5133, 0.8161], ["In", "4e", 0.25, 0.6349, 0.3502], ["S", "2b", 0.25, 0.75, 0.1309], ["S", "4e", 0.25, 0.0006, 0.199], ["S", "4e", 0.25, 0.1248, 0.7136], ["S", "4e", 0.25, 0.6514, 0.7171]], "relaxed_in": "r²SCAN+rVV10", "starting_structure": "a calculated one from the Alexandria database"}, "values": {"band_gap_eV": 2.46, "gap_type": "indirect", "valence_top_at": "near k = (0.44, 0.06, 0.02)", "conduction_bottom_at": "Γ", "least_direct_gap_eV": 2.83, "least_direct_gap_at": "Γ", "band_gap_with_spin_orbit_eV": 2.46}, "ground_state": {"method": "r²SCAN+rVV10", "program": "dft", "energy_above_hull_meV_per_atom": 84, "band_gap_eV": 1.96, "magnetic_order": "none"}, "notes_on_the_results": {"notes": ["Spin–orbit coupling doesn't change the gap in r²SCAN on this structure, and so is taken not to change HSE06's.", "The remaining notes are on the crystal's structure and ground state.", "The crystal's relaxation began in space group Pmn2_1 with 24 atoms in the primitive cell, and ended within 0.03 Å of the higher symmetry of space group Pmmn."]}, "run_times": {"this_property": ["HSE06 single point with band energies (24 atoms, 18 k-points, bands at 6 k-points): 40 s on 32 vCPUs (AMD EPYC).", "r²SCAN single point (24 atoms, 18 k-points): 14 s on 4 vCPUs (AMD EPYC).", "r²SCAN single point (24 atoms, 72 k-points): 16 s on 16 vCPUs (AMD EPYC).", "r²SCAN single point with band energies, 3 runs (24 atoms, 18 k-points): from 13 s (bands at 15 k-points) to 23 s (bands at 48 k-points) on 16 vCPUs (AMD EPYC), summing to 50 s.", "r²SCAN+SOC single point with band energies (24 atoms, 18 k-points, with a search for the band edges over many further k-points): 35 s on 16 vCPUs (AMD EPYC).", "Together these used 49 vCPU-minutes.", "Of these, the runs added for a study of the band edges with spin–orbit coupling (methods run: r²SCAN, r²SCAN+SOC) used 28 vCPU-minutes.", "A calculation may also rest on runs that weren't added for it."]}}